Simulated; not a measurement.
{"formula": "BaAl4Se7", "space_group": "Pc", "property": "band gap", "method": {"name": "HSE06, without phonons or spin–orbit coupling, but for the values that name the coupling", "program": "dft", "known_error": "In our tests on 150 semiconductors to which it gave 1 to 4 eV, HSE06 missed the measured gap by 0.3 eV on average, and was up to about 1 eV too narrow in ionic ones."}, "notes": ["Coordinates of k are in the reciprocal axes of the conventional cell."], "structure": {"cell": {"a": 7.652, "b": 6.523, "c": 14.704, "beta": 121.17}, "sites": [["Ba", "2a", 0, 0.1444, 0], ["Al", "2a", 0.0739, 0.3452, 0.3184], ["Al", "2a", 0.3296, 0.1345, 0.8209], ["Al", "2a", 0.559, 0.338, 0.3051], ["Al", "2a", 0.5652, 0.4882, 0.0445], ["Se", "2a", 0.0025, -0.0003, 0.2673], ["Se", "2a", 0.2393, 0.394, 0.5025], ["Se", "2a", 0.2402, 0.4791, 0.739], ["Se", "2a", 0.4703, 0.0125, 0.2253], ["Se", "2a", 0.5596, 0.1358, 0.0061], ["Se", "2a", 0.7481, 0.4745, 0.7401], ["Se", "2a", 0.7788, 0.3522, 0.4913]], "relaxed_in": "r²SCAN+rVV10", "starting_structure": "a measured one from the Crystallography Open Database"}, "values": {"band_gap_eV": 3.33, "gap_type": "direct", "valence_top_at": "zone-boundary point k = (0, 0.5, 0)", "conduction_bottom_at": "zone-boundary point k = (0, 0.5, 0)", "least_direct_gap_eV": 3.33, "band_gap_with_spin_orbit_eV": 3.32}, "ground_state": {"method": "r²SCAN+rVV10", "program": "dft", "energy_above_hull_meV_per_atom": 14, "band_gap_eV": 2.89, "magnetic_order": "none"}, "notes_on_the_results": {"notes": ["The gap with spin–orbit coupling is HSE06's, less the 0.01 eV that the coupling takes from the gap in r²SCAN on this structure."]}, "run_times": {"this_property": ["HSE06 single point with band energies (24 atoms, 18 k-points, bands at 2 k-points): 67 s on 32 vCPUs (AMD EPYC).", "r²SCAN single point (24 atoms, 18 k-points): 17 s on 4 vCPUs (AMD EPYC).", "r²SCAN single point (24 atoms, 64 k-points): 26 s on 16 vCPUs (AMD EPYC).", "r²SCAN single point with band energies (24 atoms, 18 k-points, bands at 55 k-points): 29 s on 16 vCPUs (AMD EPYC).", "r²SCAN single point with band energies (24 atoms, 18 k-points, bands at 5 k-points): 19 s on 4 vCPUs (AMD EPYC).", "r²SCAN+SOC single point with band energies (24 atoms, 18 k-points, with a search for the band edges over many further k-points): 2.8 min on 16 vCPUs (AMD EPYC).", "Together these used 98 vCPU-minutes.", "Of these, the runs added for a study of the band edges with spin–orbit coupling (methods run: r²SCAN, r²SCAN+SOC) used 62 vCPU-minutes.", "A calculation may also rest on runs that weren't added for it."]}}